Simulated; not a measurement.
{"formula": "Fe7Al12", "space_group": "P-1", "property": "orbital make-up of the electronic states", "method": {"name": "r²SCAN, with Löwdin's projections of the states", "program": "our DFT code", "known_error": "In our tests on 61 crystals, our DFT code and VASP agreed within 0.05 eV on a centre and 1 point on a share nine times in ten, but another choice of orbitals often changes a share by 10 to 60% of itself, and typically moves a centre by 0.1 eV, or by 0.3 for an early metal's d and 0.7 for a metal's p."}, "notes": ["Our DFT code projects the states on free atoms' orbitals, made orthogonal by Löwdin's method, and our own script averages over energy, so counts and shares are approximate.", "A shell's centre is the mean energy of the middle 80% of its filled states, over all its element's atoms, and its marks are the means around their 10% and 90% points. Its count includes its share of the bonds, so a formally empty shell has one too.", "Energies are from the Fermi level, and states are counted down to −12 eV, or −17 for Al 3p. A shell may have gaps between its marks, so its centre is a mean and needn't be a level. Weight in a distant band can pull a mark far out, and the centre too.", "Densities of states are of both spins, and are converged to about 5%, except beside narrow peaks and in dips. Those at the Fermi level are averaged over about 0.1 eV, so beside a steep edge they take in its tail.", "The rest of the states lies in shells that aren't named, such as most elements' outer s, or in no orbital, as between the atoms. Most metals' empty p shells aren't projected on, so their neighbours' counts and shares take in part of that weight.", "The remaining notes are on the crystal's structure and ground state.", "r²SCAN puts the magnetic metals Cr, Fe and Co too low in energy beside many of their compounds, so one that has been made can seem unstable, most of all where that element is among its competing phases.", "r²SCAN can give a metal moments that are too large, or that the real one lacks, and can choose the wrong order."], "values": {"filled_shells": {"Fe 3d": {"electrons_per_atom": 6.9, "centre_eV": -2.54, "lower_mark_eV": -4.4, "upper_mark_eV": -0.9}, "Al 3p": {"electrons_per_atom": 2.3, "centre_eV": -4.23, "lower_mark_eV": -8.4, "upper_mark_eV": -1.2}}, "states_at_the_fermi_level_per_eV_per_atom": 0.38, "mean_states_per_eV_per_atom_in_ranges_from_the_fermi_level": {"−1.5 to 0 eV": 0.55, "−0.3 to 0 eV": 0.33, "0 to 0.3 eV": 0.44, "0 to 1.5 eV": 0.55}, "shares_at_the_fermi_level_percent": {"Fe 3d": 71, "Al 3p": 20, "the rest": 9}, "states_at_the_fermi_level_per_eV_per_atom_of_its_element": {"Fe 3d": 0.73, "Al 3p": 0.12}}, "structure": {"cell": {"a": 4.83, "b": 6.363, "c": 8.789, "alpha": 89.24, "beta": 73.76, "gamma": 83.15}, "sites": [["Fe", "1a", 0, 0, 0], ["Fe", "2i", 0.1058, 0.3411, 0.119], ["Fe", "2i", 0.2467, 0.5212, 0.5894], ["Fe", "2i", 0.4426, 0.8435, 0.4222], ["Al", "2i", 0.1187, 0.1875, 0.4759], ["Al", "2i", 0.1812, 0.295, 0.8249], ["Al", "2i", 0.2502, 0.8793, 0.7102], ["Al", "2i", 0.2882, 0.5462, 0.3013], ["Al", "2i", 0.3511, 0.9818, 0.1643], ["Al", "2i", 0.3445, 0.6609, 0.9653]], "relaxed_in": "r²SCAN", "starting_structure": "a calculated one from the Materials Project"}, "ground_state": {"method": "r²SCAN", "program": "our DFT code", "energy_above_hull_meV_per_atom": 23, "magnetic_order": "antiferromagnetic"}, "notes_on_the_results": {"notes": ["Within 1.5 eV of the Fermi level the density of states, per eV and atom and averaged over about 0.1 eV, is highest (0.86) at the lower end of that range. Within 1.5 eV of the Fermi level it is lowest (0.33) at −0.10 eV.", "The remaining notes are on the crystal's structure and ground state.", "Against the structure on which the magnetic orders were first compared, the lowest one's relaxation shifts atoms by up to 0.10 Å."]}, "run_times": {"this_property": ["Our DFT code, r²SCAN single point with density of states (38 atoms, 120 k-points, 616-point k-mesh for the density of states, spin-polarised): 5.0 min on 16 vCPUs (AMD EPYC)."]}}